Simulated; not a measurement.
{"film": "amorphous In–Ga oxide (In:Ga = 1:5)", "atoms_in_a_cell": {"In": 12, "Ga": 60, "O": 108}, "method": "Plane-wave PAW calculations in our DFT code, on periodic amorphous cells of about 72 metal atoms, which a learned potential quenched and r²SCAN relaxed. The other methods are single points there, and the nuclei are at rest. DD-PBE0 has 1/ε∞ of exact exchange, and HISS is a double range-separated hybrid. DD-RSH-CAM has Thomas and Fermi's range here, counting the d shells, which isn't fitted to ε(q) as the published method's is. In the gaps that share is 0.298 and that range 1.29 Å⁻¹, while for ε∞ DD-PBE0's share is 1.11 over r²SCAN's ε∞ of the cell. The structures are from the one k-point (¼, ¼, ¼), and the levels and masses from a 2×2×2 mesh that includes Γ. Permittivities are by perturbation theory, with the field on a shifted 2×2×2 mesh. The middle of the smooth cutoff is at 540 eV, or 510 in the hybrids and 570 in TASK, and the ageing's trials were at 330.", "film's_making": "The film is modelled by 8 cubic, periodic and stoichiometric cells of 180 atoms, with no surface and no hydrogen of their own. A learned potential cooled each from a melt, at 10 K/ps from 1,900 to 700 K, at no pressure. r²SCAN relaxed the cells to zero pressure, though a cube keeps a shear stress of about 1 GPa, and aged them: it put a vacancy (neutral, and +2) or a proton at each O, or a hydride beside each metal atom, relaxed, undid that and relaxed again, and kept any form that was over 0.04 eV lower with no O–O or metal–metal bond. A wider search can still find lower ones. A sputtered or ALD film isn't made so, and its structure may differ.", "definitions": "The gap is from the highest filled level to the lowest empty one. The former is a localised tail state, so it isn't a Tauc gap. An edge's zero is the electrostatic potential within 0.5 Å of the O nuclei, less the free atom's, as a mean. It depends on the PAW datasets, so only changes between films in one method mean anything. Those aren't band offsets, since the zero moves with O's neighbours, as a core level does. The mass is the mean of three at the conduction band's minimum, with no carriers. The ions' part is harmonic and at fixed strain, and one soft mode can raise it greatly, so a film's is its cells' median. A metal atom is bonded to each O within 2.65 Å for In, 2.4 for Ga and 2.5 for Zn. The number of atoms that a state is spread over is the inverse of the sum of their shares' squares. Bragg strength is the mean of the three largest |⟨exp(ik·r)⟩|², and crystal-like atoms are counted by Steinhardt's q₆, each for the more ordered of the cations and the anions. A cell that passed 0.35 or 25% was dropped.", "known_errors": "In one cell of InGaZnO₄, Γ alone gave gaps within 0.05 eV (1.1%) of this mesh's in r²SCAN, TASK, HSE06, PBE0, DD-RSH-CAM and G₀W₀, and finer meshes raised r²SCAN's ε∞ by 0.4%. G₀W₀'s gap there, at Γ, was 21% wider from HSE06 than from r²SCAN. Before any ageing, eight cells of InGaZnO₄ that were three times as large had mean gaps at Γ 11 ± 4% narrower in r²SCAN and 7 ± 2% in HSE06 than eight of this size (with standard errors). So the gap isn't converged in size, probably since a larger cell holds a deeper tail state. In r²SCAN those cells were 1.3 ± 0.8% denser, and their mean bonds 0.1 to 0.2% longer. For ten cells drawn at random across the films, r²SCAN in VASP (at 600 eV, with its own PAW datasets) gave gaps at Γ 1.2 to 2.7% narrower than our DFT code's, and pressures of 0.8 to 1.1 GPa, which our DFT code's stiffnesses turn into 0.8 to 1.2% more volume. With harder datasets, at 750 eV and Γ alone, one of them had −0.6 GPa.", "lab_check": "Against measured films, r²SCAN's densities of InGaZnO₄, In₂O₃ and Ga₂O₃ were 2.3% off and the peaks of six bond lengths 0.9% (root mean squares), within our bars of 5 and 2%. Ten measured gaps, of eight compositions from In:Ga:Zn 1:0:1 to Ga₂O₃, were compared with the nearest of ours. On average HSE06's were 21% too narrow, which misses our bar of 15%, r²SCAN's 56%, TASK's 25% and those of G₀W₀ on r²SCAN 6%, while HISS's were 8% too wide, DD-PBE0's 9% and DD-RSH-CAM's 34%. A measured gap is an extrapolated onset, which leaves out the tail states that set these. HSE06's changes with composition were off by 18% of the measured changes (0.14 eV), within our bar of 50%. With no bar set, for InGaZnO₄ and Ga₂O₃ the root of DD-PBE0's ε∞ was 3 to 5% under the refractive index at 620 to 980 nm, and that ε∞ with the ions' part was 1 and 10% over the static permittivity. The masses and edges weren't checked.", "cell": 5, "structure_in_r²SCAN": {"cube's_side_Å": 12.9607, "positions_Å": ["In 7.577 5.512 12.900", "In 12.090 8.583 1.389", "In 6.809 8.613 12.795", "In 9.318 9.768 2.289", "In 9.254 1.980 5.996", "In 11.497 1.305 11.965", "In 0.209 7.946 10.466", "In 10.771 0.106 3.826", "In 4.388 10.589 7.245", "In 1.891 12.175 6.260", "In 11.813 3.686 4.280", "In 11.733 7.030 7.716", "Ga 1.585 1.724 8.524", "Ga 4.444 5.570 7.190", "Ga 9.362 2.949 1.243", "Ga 4.519 6.300 0.765", "Ga 2.755 4.112 9.615", "Ga 10.828 6.342 12.161", "Ga 11.961 3.887 0.427", "Ga 9.131 12.952 10.680", "Ga 5.553 5.553 10.610", "Ga 7.527 1.043 3.292", "Ga 5.917 7.894 8.872", "Ga 7.132 9.422 5.060", "Ga 3.118 12.260 0.905", "Ga 10.860 10.102 8.778", "Ga 10.133 9.321 11.802", "Ga 8.612 12.646 0.994", "Ga 2.145 8.574 12.857", "Ga 4.082 9.507 2.302", "Ga 0.581 1.517 1.824", "Ga 4.007 3.398 12.508", "Ga 10.336 5.850 2.470", "Ga 5.474 0.948 0.323", "Ga 11.577 11.810 1.159", "Ga 4.089 8.229 5.281", "Ga 3.696 5.006 4.483", "Ga 6.157 11.187 1.564", "Ga 9.597 11.472 6.580", "Ga 7.070 2.409 10.922", "Ga 12.060 2.215 6.875", "Ga 9.984 2.822 9.399", "Ga 11.816 7.514 4.507", "Ga 1.573 4.180 2.285", "Ga 8.736 6.028 9.773", "Ga 12.761 4.396 10.120", "Ga 4.663 10.833 11.517", "Ga 6.646 6.564 5.787", "Ga 3.114 2.163 5.634", "Ga 7.494 4.223 7.702", "Ga 12.434 10.533 5.570", "Ga 1.244 10.385 8.579", "Ga 4.590 12.544 4.169", "Ga 6.035 3.072 5.272", "Ga 8.707 8.298 7.579", "Ga 12.108 12.685 9.009", "Ga 6.126 12.738 9.347", "Ga 9.449 5.587 5.271", "Ga 7.048 12.527 6.204", "Ga 1.177 11.310 2.727", "Ga 3.757 2.123 2.547", "Ga 0.720 11.367 11.679", "Ga 2.054 7.342 2.780", "Ga 1.545 5.431 12.457", "Ga 6.175 3.874 2.254", "Ga 1.331 7.851 5.896", "Ga 7.832 10.039 10.260", "Ga 5.024 2.570 8.235", "Ga 1.321 4.650 6.951", "Ga 3.459 8.478 9.990", "Ga 3.116 0.462 10.876", "Ga 7.298 7.178 2.881", "O 0.803 7.511 4.132", "O 10.822 6.787 0.986", "O 10.611 9.859 0.521", "O 5.567 7.028 7.239", "O 9.861 3.837 5.007", "O 10.354 2.936 12.682", "O 4.517 3.567 3.514", "O 11.413 1.603 5.210", "O 8.715 1.810 10.279", "O 3.764 11.761 5.568", "O 4.579 12.292 10.326", "O 7.701 11.957 10.014", "O 1.490 4.296 10.992", "O 2.351 2.673 1.540", "O 3.360 8.461 3.590", "O 5.824 5.669 1.925", "O 9.873 10.418 10.326", "O 8.801 6.130 3.534", "O 8.783 4.295 9.024", "O 5.599 9.366 1.309", "O 1.034 7.925 1.348", "O 0.395 2.971 3.108", "O 4.698 9.349 8.894", "O 5.414 4.841 5.601", "O 11.591 3.006 10.217", "O 2.538 3.916 5.555", "O 11.663 5.783 3.738", "O 10.872 11.417 5.173", "O 3.469 7.758 1.114", "O 2.420 12.101 12.103", "O 5.008 11.102 3.061", "O 7.997 5.485 6.451", "O 2.641 10.560 1.693", "O 10.900 0.398 10.205", "O 8.873 0.642 4.452", "O 0.702 9.574 12.100", "O 10.859 11.783 8.044", "O 12.478 6.102 9.456", "O 7.883 4.035 1.328", "O 7.885 8.008 5.999", "O 12.662 10.572 2.000", "O 3.495 9.374 11.643", "O 1.542 0.842 10.116", "O 6.923 2.801 3.642", "O 10.915 8.515 3.164", "O 2.693 8.970 6.331", "O 7.384 2.769 6.568", "O 1.788 8.778 9.312", "O 6.208 9.898 11.234", "O 7.910 10.968 5.641", "O 7.893 7.317 1.124", "O 0.176 11.332 9.864", "O 4.802 2.214 6.412", "O 10.645 6.825 5.929", "O 8.963 1.360 1.959", "O 0.556 4.961 0.999", "O 8.444 8.694 11.516", "O 0.644 6.397 6.815", "O 3.468 6.484 5.624", "O 2.691 11.437 8.141", "O 3.963 1.595 12.079", "O 7.431 9.039 8.731", "O 10.404 2.474 7.660", "O 5.205 2.881 0.970", "O 5.702 4.326 8.289", "O 0.994 3.584 8.581", "O 12.159 8.845 8.791", "O 2.929 5.134 8.063", "O 4.213 4.256 10.818", "O 5.773 6.587 12.309", "O 3.410 1.129 4.127", "O 6.780 4.171 11.370", "O 6.003 7.182 4.203", "O 8.628 0.091 7.012", "O 12.015 0.440 2.219", "O 2.583 5.535 3.030", "O 6.960 6.457 9.686", "O 10.749 4.048 1.991", "O 6.238 0.316 4.678", "O 9.192 5.827 11.545", "O 7.874 10.780 0.917", "O 12.899 2.274 0.235", "O 12.490 8.726 5.875", "O 5.398 9.456 5.708", "O 12.383 12.340 12.550", "O 9.818 9.693 7.294", "O 5.870 12.156 7.614", "O 1.735 7.093 11.706", "O 2.023 1.238 6.724", "O 11.361 7.974 11.542", "O 4.476 6.948 9.821", "O 1.643 12.926 1.921", "O 6.141 1.648 9.379", "O 4.290 0.551 1.752", "O 12.113 5.087 11.921", "O 3.281 4.987 0.252", "O 4.936 11.810 0.139", "O 6.878 1.106 12.173", "O 9.674 7.105 8.615", "O 0.828 11.378 4.523", "O 9.628 12.865 12.461", "O 0.305 11.085 7.121", "O 3.366 2.412 8.979", "O 9.958 11.797 2.212", "O 7.740 9.023 3.355", "O 12.774 3.759 6.195", "O 12.850 1.018 7.988", "O 6.864 0.034 1.806"], "greatest_shear_stress_from_being_held_cubic_GPa": 1.2}, "network_in_r²SCAN": {"percent_of_atoms_by_their_number_of_bonds": {"In": {"5": 42, "6": 58}, "Ga": {"4": 55, "5": 43, "6": 2}, "O": {"2": 3, "3": 84, "4": 13}}, "bonds'_quartiles_Å": {"In–O": [2.102, 2.144, 2.203], "Ga–O": [1.846, 1.882, 1.931]}, "percent_of_linked_polyhedra_that_share": {"a corner": 84, "an edge": 16, "a face": 0}, "radius_of_a_cell's_widest_void_to_the_nuclei_Å": 2.5, "Bragg_strength": 0.15, "percent_of_crystal-like_atoms": 2, "mean_Bader_charges_e": {"In": 1.98, "Ga": 1.97, "O": -1.32}}, "edge_states_in_HSE06": {"highest_filled": {"atoms_that_it_is_spread_over": 8, "percent_on": {"In": 2, "Ga": 4, "O": 95}}, "lowest_empty": {"atoms_that_it_is_spread_over": 160, "percent_on": {"In": 12, "Ga": 34, "O": 53}}}, "warnings_on_these_values": ["permittivities: soft_polar_mode"], "values": {"gap, in eV": {"r²SCAN": 2.15, "TASK": 3.27, "HSE06": 3.27, "HISS": 4.27, "DD-PBE0": 4.45, "DD-RSH-CAM": 5.19, "G₀W₀ on r²SCAN": 3.88}, "valence edge against a reference at the O atoms, in eV": {"r²SCAN": -10.3, "TASK": -10.84, "HSE06": -11.08, "HISS": -12.13, "DD-PBE0": -11.84, "DD-RSH-CAM": -12.57}, "conduction edge against a reference at the O atoms, in eV": {"r²SCAN": -8.15, "TASK": -7.56, "HSE06": -7.82, "HISS": -7.86, "DD-PBE0": -7.39, "DD-RSH-CAM": -7.38}, "electron's effective mass, in m₀": {"r²SCAN": 0.266, "TASK": 0.318, "HSE06": 0.283}, "optical permittivity ε∞": {"r²SCAN": 3.7, "DD-PBE0": 3.39}, "ions' part of the static permittivity": {"r²SCAN": 8.6}, "density, in g/cm³": {"r²SCAN": 5.56}, "mean In–O bond, in Å": {"r²SCAN": 2.181}, "mean Ga–O bond, in Å": {"r²SCAN": 1.904}, "mean number of bonds of In": {"r²SCAN": 5.58}, "mean number of bonds of Ga": {"r²SCAN": 4.47}, "mean number of bonds of O": {"r²SCAN": 3.1}}, "ageing_in_r²SCAN": {"trials": 814, "of_which_lowered_the_cell": 9, "lower_forms_taken": 5, "each_cell's_fall_in_energy_eV": [0.7], "like_trials_afterwards_at_random_sites": 24, "falls_of_over_0.04_eV_in_those": []}, "note_on_the_runs": "A run of the ageing, or of its test, holds dozens to hundreds of relaxations, of which only the longest gives the steps and atoms below. A figure in a warning there is one run's.", "run_times": ["anneals by molecular dynamics, and relaxations with a learned potential, and not DFT, 7 runs (180 atoms): 139 to 1,118 s each on one shared H100.", "r²SCAN relaxation of the atoms and the volume, in our DFT code (180 atoms): 57 s on 16 vCPUs (AMD EPYC).", "r²SCAN relaxations that age the cell, in our DFT code, 3 runs (179 to 181 atoms): 181 to 1,221 s each on one H200.", "r²SCAN relaxation of the atoms and the volume, in our DFT code, 2 runs (180 atoms): 12 to 13 s each on one H200.", "permittivities by perturbation theory, in r²SCAN and then DD-PBE0, in our DFT code (180 atoms): 185 s on one H200.", "single points in r²SCAN, TASK, HSE06, HISS, DD-PBE0, DD-RSH-CAM, with the search for lower states, in our DFT code (180 atoms): 200 s on one H200.", "G₀W₀ on r²SCAN, in our DFT code (180 atoms): 44 s on one H200.", "effective masses by perturbation theory, in r²SCAN, TASK and HSE06, in our DFT code (180 atoms): 27 s on one H200.", "r²SCAN relaxations that test the cell's ageing, in our DFT code (179 atoms): 86 s on one H200."]}